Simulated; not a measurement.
{"material": "amorphous SiO₂/largely crystalline HfO₂ with an oxide layer of 50% Ho and 50% Lu", "family": "dipole layers between amorphous silica and largely crystalline hafnia", "design": {"dopant": "Lu", "codopant": "Ho", "share": 50}, "added_cations_1e14_per_cm2": {"Ho": 3.63, "Lu": 3.63}, "method": "Learned potentials made this structure. NEP89 quenched the two films, and PET-MAD relaxed them, and then, with every mass set to 25 u, melted the middle of the stack at 5000 K, held it at 3200 K for 4.5 ps, cooled it to 1400 K in 9 ps and then to 100 K, and relaxed it. r²SCAN in our DFT code at 500 eV (PAW, Γ point, dipole correction) then relaxed it for up to 12 steps, towards 0.12 eV/Å. Atoms tagged 0 stayed where the potentials put them, and those tagged 2 moved as one body. The undoped stacks' and crystalline oxides' values were calculated beforehand in our DFT code, with the same PAW files. A threshold shift is the vacuum step of a blank, which is the same stack with a layer of HfO₂, less this stack's. The learned potential is poor for open 4f shells, so it melted Y in place of Ho, and only the DFT relaxation tells the two apart. There Ho is trivalent, with its 4f electrons held in the core, so their levels are left out of the gap.", "check_against_measurements": "This method missed its check: for six elements, differences between mean shifts were 0.32 V off, where 0.25 was allowed and predicting no change gives 0.44. That supports a large change's direction, and not its size. The other quantities are unchecked. No measured shift was compared for Ho. No measured shift was compared for Lu.", "limits": "There is no silicon channel, gate metal or fixed charge, and the layer was put at the interface by hand. The potentials have no explicit long-range electrostatics. PET-MAD's energies favour large dipoles more than r²SCAN's do, so it probably exaggerates differences between layers. The slab's free faces can set its gap. The melt's height is fixed by an assumed volume for each oxide, which the added thickness mostly repeats.", "note": "This is one small glass. Its step scatters from glass to glass by 0.6 to 1.2 V, depending on the layer, so only the mean of many is a prediction. A state's shares are as our DFT code divides it among the atoms, and another division would give other shares.", "caution": "Some of these results are doubtful; see the notes after them.", "zero_of_the_shifts": "The blank only adds HfO₂ to HfO₂, which should shift nothing, yet its vacuum step lies 0.26 ± 0.05 V from that of the stack with no layer, for an unknown cause. So the zero of these shifts is unsure by about that much, and those from the blank were mostly more negative than the measured ones. This layer's mean shift is negative from the blank and positive from the stack with no layer, so the calculation doesn't show which way it moves a threshold.", "threshold_shift_of_all_cells_V": {"mean": -0.219, "standard_error": 0.072, "cells": 128, "mean_from_the_stack_with_no_layer": 0.046}, "r2SCAN": {"vacuum_step_hafnia_less_silica_eV": -1.47, "slab_gap_eV": 3.609, "highest_filled_state_shares": {"Si": 0.0, "O": 0.92, "Hf": 0.02, "Ho": 0.01, "Lu": 0.04}, "lowest_empty_state_shares": {"Si": 0.0, "O": 0.44, "Hf": 0.51, "Ho": 0.03, "Lu": 0.01}, "threshold_shift_V": -0.004, "largest_force_left_eV_per_angstrom": 0.582, "dopants": {"Ho": {"effective_coordination_number": 5.07, "oxygen_bond_angstrom": 2.252, "share_of_its_oxygens_on_Si": 0.38, "share_of_its_oxygens_on_Hf": 0.69}, "Lu": {"effective_coordination_number": 4.9, "oxygen_bond_angstrom": 2.179, "share_of_its_oxygens_on_Si": 0.42, "share_of_its_oxygens_on_Hf": 0.63}}, "Si_O_Si_bridges": 42, "oxygens_on_one_Si": 12, "O_O_bonds": 0}, "structure_from_the_learned_potentials": {"cell_angstrom": [10.5, 10.5, 29.0], "elements": "Si Si O O O O O Si O O Si O O O Si O O O Si O O Si Si O O O O Si O O O O Si O Si O Si O Si O O O O O Si O Si Si Si O O Si Si O O O O O O Si O O O O O Si O Si Si O Si O O O O Hf O Hf Hf Hf O O O O O O Hf Hf Hf O O O Hf Hf Hf O O O O O Hf O O O O Hf Hf O O Hf O Hf O O O Hf Hf O O O Hf Hf O O Hf O Hf Hf O Hf O Hf O O O O O O O O O O O O O O O Ho Ho Ho O O Ho Lu O O O Lu Lu O Lu O O O", "tags": "00011101010000001100100100011011000111101101111110000000010110110001011022212212211211211212211211212222111122221212121212111122212211111111222211111111111111111111", "positions_angstrom": [[7.484, 8.54, 6.134], [7.099, 0.85, 6.123], [1.597, 6.34, 5.792], [4.077, 4.018, 17.942], [4.684, 6.117, 11.58], [3.447, 0.035, 13.697], [4.735, 9.194, 8.801], [10.148, 9.939, 11.534], [6.748, 2.186, 5.257], [0.211, 0.938, 11.036], [2.865, 2.581, 6.26], [6.34, 3.605, 7.367], [8.898, 7.745, 6.181], [1.711, 3.65, 5.823], [1.023, 4.974, 6.434], [5.766, 0.5, 7.023], [9.978, 3.636, 10.866], [5.334, 3.506, 11.555], [5.43, 6.338, 5.898], [4.28, 2.982, 5.619], [7.549, 1.959, 10.92], [6.027, 9.98, 8.273], [9.657, 0.68, 7.953], [0.741, 6.108, 10.487], [5.428, 6.012, 7.513], [2.886, 7.628, 7.749], [1.308, 4.886, 8.036], [4.927, 4.781, 10.627], [0.699, 4.919, 12.798], [9.919, 5.189, 6.242], [6.517, 0.076, 9.665], [8.906, 5.919, 11.633], [6.574, 5.019, 8.15], [10.076, 2.051, 8.748], [5.82, 3.424, 5.826], [1.731, 2.908, 9.983], [6.395, 2.339, 12.056], [2.992, 5.164, 15.912], [10.301, 5.143, 11.471], [6.456, 7.503, 5.468], [5.481, 0.958, 12.164], [4.9, 8.766, 12.285], [7.07, 8.876, 7.683], [0.255, 9.688, 12.993], [4.52, 7.232, 12.791], [6.275, 4.992, 9.727], [4.909, 10.233, 13.046], [3.881, 3.856, 16.291], [7.899, 0.456, 10.368], [3.097, 2.569, 7.859], [2.08, 8.963, 5.663], [1.762, 10.338, 6.493], [2.645, 7.499, 6.144], [8.332, 1.097, 7.143], [2.472, 10.2, 7.937], [7.482, 9.965, 5.323], [10.321, 6.966, 8.193], [2.082, 8.366, 9.803], [4.007, 6.961, 5.455], [0.598, 7.499, 9.671], [3.03, 2.452, 16.299], [2.395, 1.121, 5.739], [8.999, 10.417, 9.234], [3.65, 4.57, 9.625], [0.201, 0.15, 6.823], [9.241, 6.435, 7.071], [7.943, 5.784, 7.763], [0.223, 2.364, 10.214], [3.154, 8.936, 8.671], [8.485, 10.141, 11.669], [2.429, 3.8, 8.834], [5.884, 4.93, 5.17], [5.582, 4.138, 21.813], [5.584, 7.639, 21.807], [8.11, 0.645, 22.007], [0.173, 7.562, 19.68], [8.107, 7.643, 22.004], [4.325, 0.638, 23.39], [5.28, 0.598, 19.781], [9.575, 4.141, 23.402], [2.855, 7.635, 21.997], [4.142, 2.423, 19.962], [4.228, 5.874, 19.776], [0.335, 0.651, 21.809], [8.829, 0.646, 18.371], [1.48, 5.894, 20.136], [4.327, 4.136, 23.396], [8.102, 2.548, 18.333], [2.688, 9.374, 18.323], [5.615, 2.39, 23.77], [6.705, 5.832, 20.185], [0.331, 4.139, 21.819], [9.576, 7.642, 23.391], [7.944, 5.814, 18.521], [0.121, 4.174, 19.692], [3.176, 2.384, 23.825], [1.461, 9.388, 20.138], [6.702, 2.194, 19.919], [0.367, 9.393, 23.753], [4.118, 0.696, 18.076], [1.744, 9.389, 22.286], [0.333, 7.637, 21.809], [2.859, 0.642, 22.0], [3.177, 9.386, 23.811], [4.188, 7.69, 17.82], [0.002, 0.605, 19.714], [2.656, 2.338, 18.523], [1.459, 2.351, 20.195], [8.426, 5.896, 23.824], [9.579, 0.642, 23.394], [5.586, 0.649, 21.811], [1.74, 2.389, 22.299], [5.615, 6.835, 13.932], [5.615, 9.39, 23.758], [4.118, 9.339, 19.854], [6.992, 5.891, 22.296], [9.188, 7.277, 15.763], [8.107, 4.142, 22.016], [9.499, 2.46, 19.878], [3.177, 5.891, 23.822], [5.274, 7.639, 19.695], [6.994, 9.393, 22.294], [1.504, 4.029, 18.233], [1.522, 7.711, 18.156], [8.152, 9.231, 18.261], [9.234, 4.219, 18.04], [4.324, 7.636, 23.386], [1.739, 5.886, 22.298], [8.428, 9.392, 23.822], [5.319, 4.13, 19.688], [0.366, 5.893, 23.77], [6.991, 2.392, 22.301], [9.483, 9.236, 19.813], [6.701, 9.588, 20.014], [6.767, 7.629, 18.364], [8.042, 8.282, 14.449], [2.841, 9.613, 16.236], [0.604, 7.305, 15.098], [1.442, 0.639, 18.248], [7.868, 2.172, 16.297], [8.428, 2.391, 23.83], [5.615, 5.89, 23.762], [0.367, 2.388, 23.773], [2.856, 4.138, 22.013], [6.534, 9.828, 16.878], [10.278, 8.608, 10.57], [7.374, 6.175, 16.482], [1.818, 9.12, 14.306], [5.809, 7.738, 16.235], [4.285, 0.649, 15.854], [7.084, 2.739, 13.453], [6.701, 4.132, 18.217], [7.866, 0.048, 15.242], [1.737, 5.786, 14.277], [9.446, 5.884, 19.971], [9.303, 7.338, 17.927], [5.238, 3.664, 15.501], [7.31, 3.946, 15.227], [7.708, 6.727, 13.066], [5.818, 10.176, 14.415], [2.712, 5.895, 18.26], [3.014, 7.307, 13.449], [8.673, 5.62, 14.49], [9.158, 9.304, 16.442]]}, "structure_after_r2SCAN": {"cell_angstrom": [10.5, 10.5, 29.0], "elements": "Si Si O O O O O Si O O Si O O O Si O O O Si O O Si Si O O O O Si O O O O Si O Si O Si O Si O O O O O Si O Si Si Si O O Si Si O O O O O O Si O O O O O Si O Si Si O Si O O O O Hf O Hf Hf Hf O O O O O O Hf Hf Hf O O O Hf Hf Hf O O O O O Hf O O O O Hf Hf O O Hf O Hf O O O Hf Hf O O O Hf Hf O O Hf O Hf Hf O Hf O Hf O O O O O O O O O O O O O O O Ho Ho Ho O O Ho Lu O O O Lu Lu O Lu O O O", "tags": "00011101010000001100100100011011000111101101111110000000010110110001011022212212211211211212211211212222111122221212121212111122212211111111222211111111111111111111", "positions_angstrom": [[7.484, 8.54, 6.134], [7.099, 0.85, 6.123], [1.597, 6.34, 5.792], [4.195, 3.092, 17.672], [4.661, 5.966, 11.416], [3.634, -0.386, 13.618], [4.735, 9.194, 8.801], [10.132, 9.866, 11.552], [6.748, 2.186, 5.257], [0.234, 0.858, 11.043], [2.865, 2.581, 6.26], [6.34, 3.605, 7.367], [8.898, 7.745, 6.181], [1.711, 3.65, 5.823], [1.023, 4.974, 6.434], [5.766, 0.5, 7.023], [10.0, 3.573, 10.849], [5.158, 3.3, 11.277], [5.43, 6.338, 5.898], [4.28, 2.982, 5.619], [7.58, 1.937, 10.896], [6.027, 9.98, 8.273], [9.657, 0.68, 7.953], [0.814, 6.074, 10.424], [5.428, 6.012, 7.513], [2.886, 7.628, 7.749], [1.308, 4.886, 8.036], [4.888, 4.675, 10.471], [1.05, 4.69, 12.592], [9.919, 5.189, 6.242], [6.534, 0.054, 9.669], [9.132, 5.822, 11.787], [6.574, 5.019, 8.15], [10.076, 2.051, 8.748], [5.82, 3.424, 5.826], [1.753, 2.866, 9.973], [6.337, 2.357, 11.907], [3.257, 4.325, 15.634], [10.491, 5.042, 11.429], [6.456, 7.503, 5.468], [5.562, 0.928, 12.194], [5.071, 8.576, 12.071], [7.07, 8.876, 7.683], [0.2, 9.53, 13.02], [4.622, 7.079, 12.609], [6.319, 4.921, 9.72], [5.084, 10.021, 12.876], [3.998, 2.906, 16.021], [7.921, 0.414, 10.374], [3.097, 2.569, 7.859], [2.08, 8.963, 5.663], [1.762, 10.338, 6.493], [2.645, 7.499, 6.144], [8.332, 1.097, 7.143], [2.472, 10.2, 7.937], [7.482, 9.965, 5.323], [10.321, 6.966, 8.193], [2.072, 8.384, 9.798], [4.007, 6.961, 5.455], [0.608, 7.483, 9.655], [3.109, 1.529, 16.071], [2.395, 1.121, 5.739], [9.016, 10.403, 9.234], [3.635, 4.589, 9.463], [0.201, 0.15, 6.823], [9.241, 6.435, 7.071], [7.943, 5.784, 7.763], [0.254, 2.294, 10.218], [3.154, 8.936, 8.671], [8.49, 10.118, 11.689], [2.393, 3.776, 8.803], [5.884, 4.93, 5.17], [5.68, 3.17, 21.523], [5.682, 6.67, 21.516], [8.207, -0.324, 21.717], [0.285, 6.617, 19.378], [8.204, 6.674, 21.714], [4.423, -0.33, 23.1], [5.396, -0.353, 19.519], [9.673, 3.172, 23.112], [2.953, 6.667, 21.707], [4.245, 1.492, 19.695], [4.36, 4.923, 19.515], [0.433, -0.317, 21.519], [8.943, -0.296, 18.161], [1.588, 4.948, 19.844], [4.425, 3.168, 23.106], [8.238, 1.583, 18.06], [2.831, 8.433, 18.026], [5.713, 1.422, 23.48], [6.83, 4.838, 19.886], [0.429, 3.17, 21.529], [9.673, 6.673, 23.101], [8.035, 4.877, 18.215], [0.226, 3.237, 19.386], [3.274, 1.416, 23.535], [1.574, 8.431, 19.842], [6.807, 1.258, 19.632], [0.465, 8.424, 23.463], [4.226, -0.23, 17.856], [1.842, 8.42, 21.996], [0.431, 6.669, 21.518], [2.957, -0.327, 21.71], [3.274, 8.418, 23.521], [4.298, 6.762, 17.571], [0.127, -0.351, 19.427], [2.763, 1.388, 18.245], [1.56, 1.38, 19.902], [8.524, 4.928, 23.534], [9.677, -0.326, 23.104], [5.684, -0.32, 21.521], [1.837, 1.42, 22.009], [5.538, 6.45, 13.784], [5.713, 8.421, 23.468], [4.227, 8.388, 19.588], [7.089, 4.922, 22.005], [9.478, 6.459, 15.489], [8.205, 3.173, 21.726], [9.619, 1.537, 19.593], [3.275, 4.923, 23.532], [5.384, 6.693, 19.418], [7.092, 8.424, 22.004], [1.621, 3.094, 17.949], [1.63, 6.772, 17.835], [8.267, 8.311, 17.966], [9.327, 3.283, 17.716], [4.422, 6.667, 23.095], [1.837, 4.917, 22.008], [8.526, 8.423, 23.532], [5.446, 3.166, 19.388], [0.464, 4.925, 23.48], [7.089, 1.424, 22.011], [9.6, 8.258, 19.52], [6.808, 8.646, 19.747], [6.902, 6.701, 18.121], [8.033, 7.297, 14.38], [3.12, 8.76, 15.972], [0.844, 6.805, 14.819], [1.548, -0.319, 17.943], [8.052, 1.219, 16.006], [8.525, 1.422, 23.539], [5.713, 4.921, 23.472], [0.465, 1.42, 23.483], [2.954, 3.169, 21.723], [6.665, 8.926, 16.576], [10.261, 8.56, 10.562], [7.278, 5.193, 16.188], [1.906, 8.739, 14.164], [5.929, 6.884, 16.0], [4.599, -0.148, 15.703], [6.991, 3.264, 13.103], [6.818, 3.158, 17.876], [8.154, -0.887, 14.906], [2.176, 5.378, 14.081], [9.548, 4.948, 19.655], [9.403, 6.378, 17.594], [5.392, 2.526, 15.319], [7.467, 3.159, 15.282], [7.686, 5.505, 13.119], [6.115, 9.866, 14.121], [2.857, 4.959, 17.998], [3.097, 7.144, 13.204], [9.072, 4.725, 14.526], [9.371, 8.482, 16.235]]}, "notes_on_the_results": {"known_limit": "Where our DFT code holds a lanthanide's 4f shell in the core, it uses pslibrary's PAW files with an added f projector. That projector was set by agreement with VASP, so a repeat in VASP isn't wholly independent. "}, "run_times": ["melt and quench of 2 cells with the learned potential PET-MAD, 64 runs (164 atoms): 3,390 to 8,119 s each on 4 vCPUs (AMD EPYC).", "r²SCAN relaxation in our DFT code, 128 runs (164 atoms): 139 to 1,400 s each on 16 vCPUs (AMD EPYC, Intel Xeon).", "HSE06 single point in our DFT code, 4 runs (164 atoms): 642 to 1,086 s each on 16 vCPUs (AMD EPYC, Intel Xeon)."]}